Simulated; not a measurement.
{"formula": "Y2OsB6", "space_group": "Pbam", "property": "optical response and colour of a metal", "method": {"name": "r²SCAN", "program": "dft", "known_error": "In our tests on 21 metals, its reflectance near 633 nm missed the measured one by 4 percentage points in the median, but by 19 to 28 in copper, TiN and AuAl₂, and in an earlier test by 38 in VN."}, "notes": ["The spectrum is that of independent particles, without local fields or spin–orbit coupling. The free electrons' damping isn't calculated, but taken as 0.1 eV. The transitions between bands are smeared by 0.1 eV, and their lifetimes, which would smooth peaks and dips, are left out.", "A reflectance is a flat surface's at normal incidence, and the colour is that of its mirror reflection in daylight. They and ε are means over polarisations. The film is free-standing and has that mean ε, and the sunlight is AM1.5G. The sphere is far smaller than the wavelength, and a value for a range is a mean over photon energy.", "The lowest plasmon is taken as the first energy at which ε₁ rises through zero with an ε₂ under 2, or under 5 if that zero is sharp. The strongest peak of energy loss can lie far higher. Over 8 eV ε₁ often grazes zero, so the plasmon can be many eV wide, and another zero could have counted. Its energy hasn't been tested against measurement."], "structure": {"cell": {"a": 9.157, "b": 11.527, "c": 3.656}, "sites": [["Y", "4g", 0.0558, 0.1264, 0], ["Y", "4g", 0.1776, 0.4137, 0], ["Os", "4g", 0.1375, 0.6785, 0], ["B", "4h", 0.0161, 0.2868, 0.5], ["B", "4h", 0.0537, 0.5675, 0.5], ["B", "4h", 0.112, 0.9689, 0.5], ["B", "4h", 0.1323, 0.8139, 0.5], ["B", "4h", 0.2097, 0.2326, 0.5], ["B", "4h", 0.2469, 0.58, 0.5]], "relaxed_in": "r²SCAN", "starting_structure": "a calculated one from the Materials Project"}, "values": {"unscreened_plasma_energy_of_free_electrons_eV": 1.59, "least_unscreened_plasma_energy_over_polarisations_eV": 1.2, "polarisation_of_plasmon_and_onset": "along a", "lowest_plasmon_eV": 20.24, "interband_onset_eV": null, "reflectance_percent": {"450 nm": 45, "550 nm": 45, "633 nm": 44, "650 nm": 44}, "permittivity_at_633_nm": {"ε1": 15, "ε2": 14}, "interband_ε2": {"0.5 eV": 14, "0.75 eV": 9.4, "1 eV": 11, "1.25 eV": 10, "1.5 eV": 12, "2 eV": 14, "3 eV": 15, "5 eV": 11}, "colour_CIELAB": {"L*": 73, "a*": -1, "b*": 0, "C*": 1}, "sunlight_absorbed_by_an_opaque_piece_percent": 56, "daylight_through_a_10_nm_film_percent": 26, "width_of_hyperbolic_range_eV": 0.0, "absorption_of_a_small_sphere_in_water_um2_per_um3": {"400 to 700 nm": 9.3, "700 to 1350 nm": 3.0}, "mean_interband_ε2_from_800_to_2500_nm": 11}, "ground_state": {"method": "r²SCAN", "program": "dft", "energy_above_hull_meV_per_atom": 0, "magnetic_order": "none"}, "notes_on_the_results": {"notes": ["The free electrons' plasma energy is 1.59 eV (1.8 along a, 1.7 along b and 1.2 along c). The plasmon is given for light polarised along a, where the crystal conducts best. That polarisation's ε₁ first rises through zero at 0.39 eV, but with an ε₂ of 31 that is too damped to count as a plasmon. The lowest zero that is sharp, or has little loss, is the plasmon at 20.24 eV.", "Up to 8 eV, the mean ε₂ of the transitions between bands has a local peak of 16 at 2.5 eV. For light polarised along a, the ε₂ of the transitions between bands is already over 1 at 0.3 eV, the lowest energy that is looked at, so no onset is given. A clear window, in which it stays under 1 just above the plasmon, is looked for only where the plasmon lies under 5 eV.", "At 633 nm, depending on the polarisation, it reflects 43% along a, 46% along b and 44% along c, a contrast of 3 points.", "The absorption of a small sphere of it in water has no strong, clear peak between 0.5 and 5 eV, but rises to 35 μm² per μm³ by 5 eV. The sphere's plasmon needs ε₁ near −3.5 and a small ε₂.", "From 6.48 eV to 8 eV, the highest that is looked at, ε₁ is negative for one polarisation and positive for another, and that is the widest of several such stretches. But to count as hyperbolic it has to be larger in size than ε₂ in both, and no such range is 0.05 eV wide. Within that stretch it comes nearest at 7.99 eV, where ε is 1.3 + 8.9i along a, 1.2 + 7.9i along b and −0.74 + 8.2i along c."]}, "run_times": {"this_property": ["r²SCAN single point with independent-particle optics (36 atoms, 162 k-points, 301 bands, k·p interpolation between the k-points): 1.7 min on 16 vCPUs (AMD EPYC)."]}}